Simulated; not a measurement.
{"fragment": "OBO", "formula": "BO2", "face": "Ir(111)", "about": "Part of a survey of atoms and small clusters of C, B, Si and P, some with N or O, which a precursor or co-reactant might leave in the thermal atomic layer deposition of Ir on itself. The slab was cut from the crystal at rev-vdW-DF2's lattice (a = 3.859 Å), and is 11.1 Å thick, with its lowest 67% of atoms held. In rev-vdW-DF2's tests of this slab with Cl, CO and an adatom, a finer k-mesh than the energies' moved an energy of adsorption by up to 0.02 eV (1.0%), a wider cell (where the site was the same) by 0.05 eV (2.3%), and more held layers by 0.06 eV (2.9%), where the percentages are of those energies' mean size.", "method": "Plane-wave PAW DFT. rev-vdW-DF2 made the structures and vibrations, from starts that learned potentials proposed, and r²SCAN+rVV10, optB88-vdW and RPBE are single points on those structures. optB88-vdW is close kin to rev-vdW-DF2, so their agreement shows little, and RPBE has no dispersion, so it binds large fragments too weakly. A star marks what is adsorbed. Each fragment is alone in its cell on a clean face, where a film that grows is crowded and rough. Energies are electronic, with no zero-point energy unless they say so. The slab is Ir96, with its lowest 64 atoms held, in a cell of 1.03 nm² by 27.5 Å, with a dipole correction. Its k-mesh is 2×2 shifted for structures and 3×3 shifted for energies, which are extrapolated from a Gaussian smearing of 0.2 eV. Each energy had a search for lower electronic states. rev-vdW-DF2's also tested for a magnet, and the other methods have spin only where it found one. Free molecules and solids were relaxed in rev-vdW-DF2 too, in cells and meshes of their own, and each method has one cutoff for them and the slab. Atoms count as bonded within 1.22 times the sum of their covalent radii plus 0.1 Å, and hollows of different stacking aren't told apart. Wavenumbers are with the slab held still, so by the reduced mass the stretch of a bond to one of its atoms is too low, by up to about half where that atom is much the lighter.", "search": "The learned potential PET-MAD relaxed 112 starts, which were made by docking it at random sites. It then tried 64 changes to the lowest. Another learned potential relaxed 144 more starts. DFT relaxed 2 of the proposed structures.", "known_errors": ["Against 9 binding energies of H, O and small molecules on Ru, Rh and Ir, derived from measurements, the mean absolute error was 0.33 eV (29% of the mean size) in rev-vdW-DF2, 0.49 (43%) in r²SCAN+rVV10, 0.33 (29%) in optB88-vdW and 0.29 (25%) in RPBE. In rev-vdW-DF2, all of them were too strong. RPBE's error is mostly that of NH₃ and two alkanes, which it binds too weakly or not at all. In rev-vdW-DF2, 7 differences between them of over 0.2 eV (0.61 on average) were 25% off, and 100% had the right sign. So rev-vdW-DF2 missed our pass mark (0.2 eV and 25%, with differences under 50% off and 85% right in sign). Trends between faces are barely tested. No measured case had a halogen, a precursor or a large ligand, or was on Mo or a compound.", "No measured case had B, Si, P, a bare cluster or a C–C scission, and the error in an energy of formation grows with each atom.", "A random 75 early fragments were searched again, about three times as hard and from another seed. In rev-vdW-DF2 that found a state over 0.1 eV lower (3% of a mean formation energy) in 6 of them, by at most 0.8 eV. The larger ones among them had had about 50 to 65 starts on PET-MAD, where later ones have 112."], "formation_energy_eV": {"reaction": "2 H2O(g) + BH3(g) → OBO* + 3.5 H2(g)", "rev-vdW-DF2": -2.23, "r²SCAN+rVV10": -2.38, "optB88-vdW": -2.32, "RPBE": -1.38, "range": "1.00 eV, 48% of their mean size (0.15 eV without RPBE)", "signs": "agree"}, "in_rev-vdW-DF2": {"bonded": "O to 1 Ir (×2); B to 2 Ir", "bonds_to_the_slab_Å": {"O1–Ir(s)": [2.16], "B2–Ir(s)": [2.49, 2.49], "O3–Ir(s)": [2.16]}, "own_bonds_Å": {"O1–B2": 1.29, "B2–O3": 1.29}, "bader_charge_e": -0.52, "bader_charges_e": {"O1": -1.35, "B2": 2.19, "O3": -1.35}, "work_function_eV": {"clean": 5.75, "with_it": 5.9}, "d_band_centre_of_the_bonded_atoms_when_clean_eV": -2.13, "largest_move_of_a_slab_atom_Å": 0.08, "wavenumbers_cm-1": "103 122 128 241 312 405 476 977 1771", "poses_and_their_eV_above_it_on_the_structures_mesh": [["O to 1 Ir (×2); B to 2 Ir", 0.0], ["O to 1 Ir (×2); B to 2 Ir", 0.02]], "structure_Å": "O1 0.00 0.00 2.22; B2 0.64 -1.11 2.12; O3 1.29 -2.22 2.22; Ir(s) -0.07 0.11 0.07; Ir(s) 1.34 -2.33 0.07"}, "run_times": ["a search for a fragment's poses with the learned potential PET-MAD (99 atoms): 498 s on 16 vCPUs (Intel Xeon).", "relaxations with a learned potential, and not DFT (99 atoms): 16 s on one shared H100.", "rev-vdW-DF2 relaxation of a slab, 3 runs (96 to 99 atoms): 58 to 366 s each on 16 vCPUs (AMD EPYC).", "rev-vdW-DF2 single point on a slab, with a search for lower electronic states, 3 runs (96 to 99 atoms): 30 to 865 s each on 16 vCPUs (AMD EPYC, Intel Xeon).", "r²SCAN+rVV10 single point on a slab, with a search for lower electronic states, 2 runs (96 to 99 atoms): 206 to 557 s each on 16 vCPUs (AMD EPYC, Intel Xeon).", "optB88-vdW single point on a slab, with a search for lower electronic states, 2 runs (96 to 99 atoms): 52 to 86 s each on 16 vCPUs (AMD EPYC).", "RPBE single point on a slab, with a search for lower electronic states, 2 runs (96 to 99 atoms): 39 to 69 s each on 16 vCPUs (AMD EPYC).", "rev-vdW-DF2 force constants of an adsorbate by finite differences in the DFT code (99 atoms): 503 s on 16 vCPUs (AMD EPYC)."]}